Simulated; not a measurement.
{"formula": "CuIn3Sb2Te2", "space_group": "P-4m2", "property": "relaxed structure and formation energy", "method": {"name": "r²SCAN+rVV10", "program": "dft", "known_error": "On compounds with a large volume per atom in our tests, it missed measured formation enthalpies by 0.06 eV per atom and volumes by 1.7% on average. Its competing phases and elements may have used any of our builds. Put on one zero, their energies agreed within 0.13 meV per atom in nine of ten, but about one magnetic run in fifty ended in another state."}, "notes": ["A learned potential took the relaxation's first steps, and DFT finished it. No distortion of lower symmetry was looked for, except any that an order of spins or orbitals brings, so the crystal may be unstable against one.", "The hull is built from a list of measured and predicted phases of these elements, in the same method. Most of those were relaxed by a learned potential and then loosely by DFT, which in a few left the potential's cell as it was.", "In our tests the cohesive energies of 22 transition metals missed by 0.4 eV per atom on average, and a compound carries its elements' errors in proportion.", "A label such as In1 counts that element's sites, in the structure's order.", "The formation energy is relative to fcc Cu, fcc In, rhombohedral Sb and trigonal Te.", "Our list of phases has no other structure of this formula, so none was compared.", "r²SCAN+rVV10 puts Cu's and Ag's filled d levels too high, so such a compound's gap is typically 0.6 to 1.1 eV too narrow, and can close.", "With spin–orbit coupling a gap in r²SCAN+rVV10 is usually too narrow, so it needn't be nearer the real one than the gap without."], "caution": "Some of these results are doubtful; see the notes after them.", "values": {"formation_energy_eV_per_atom": -0.257, "energy_above_hull_meV_per_atom": 13, "cohesive_energy_eV_per_atom": 3.09, "band_gap_eV": 0.13, "gap_is_direct": true, "least_direct_gap_eV": 0.13, "density_g_per_cm3": 5.84, "volume_Å3_per_atom": 32.24, "magnetic_order": "none", "formation_energy_with_spin_orbit_eV_per_atom": -0.255, "band_gap_with_spin_orbit_eV": 0.0, "states_at_fermi_level_with_spin_orbit_per_eV_per_atom": 0.007, "dimensions_of_bonding": 3, "is_polar": false, "nearest_neighbours_Å": {"Cu–Te": 2.6, "In–Sb": 2.8}, "neighbours": {"Cu": "4 Te at 2.60 Å [CuTe₄ tetrahedron, angles 104 to 121°]", "In1": "4 Sb at 2.81 Å [tetrahedron]", "In2": "2 Sb at 2.80 Å and 2 Te at 2.84 Å [InSb₂Te₂ tetrahedron]", "Sb": "4 In (2 at 2.80 and 2 at 2.81 Å) [tetrahedron]", "Te": "2 Cu at 2.60 Å and 2 In at 2.84 Å [TeCu₂In₂ tetrahedron, angles 106 to 121°]"}, "lowest_mixture_of_other_formulas": [{"formula": "InTe", "space_group": "R3m", "share_of_atoms": 0.5, "formation_energy_eV_per_atom": -0.439, "structure_is_by_analogy": true}, {"formula": "InSb", "space_group": "F-43m", "share_of_atoms": 0.25, "formation_energy_eV_per_atom": -0.201, "structure_is_from": "the Materials Project"}, {"formula": "Cu", "share_of_atoms": 0.125}, {"formula": "Sb", "share_of_atoms": 0.125}], "energy_above_that_mixture_meV_per_atom": 13}, "structure": {"cell": {"a": 4.518, "c": 12.637}, "sites": [["Cu", "1a", 0, 0, 0], ["In", "1d", 0, 0, 0.5], ["In", "2f", 0.5, 0.5, 0.2373], ["Sb", "2g", 0, 0.5, 0.3683], ["Te", "2g", 0, 0.5, 0.8983]], "relaxed_in": "r²SCAN+rVV10", "before_relaxation": {"source": "a calculated one, made by putting other elements into a structure from the Materials Project or the Crystallography Open Database and relaxing it with the learned potential PET-OMat", "space_group": "P-4m2", "cell": {"a": 4.6, "c": 12.776}, "sites": [["Cu", "1a", 0, 0, 0], ["In", "1d", 0, 0, 0.5], ["In", "2f", 0.5, 0.5, 0.2362], ["Sb", "2g", 0, 0.5, 0.3672], ["Te", "2g", 0, 0.5, 0.8997]]}}, "notes_on_the_results": {"notes": ["The values with spin–orbit coupling rest on a further run, with no atom moved. All the others leave it out. The states at the Fermi level that it has with the coupling are averaged over about 0.1 eV, and the mesh of k-points doesn't resolve so few.", "With a gap as narrow as this crystal's, r²SCAN+rVV10 can put the wrong valley lowest, as it does in Ge.", "Through its 4 Te, Cu shares corners with 4 Cu (Cu–Te–Cu 121°). That count leaves out In and Sb.", "No moments survive from a start with parallel spins.", "The band gap is direct, at Γ.", "With spin–orbit coupling any gap is at most 0.03 eV."]}, "run_times": {"relaxation_and_ground_state": ["The learned potential PET-MAD, first guess at the structure, which DFT may not use (8 atoms): 10 s on 4 vCPUs (Intel Xeon).", "r²SCAN+rVV10 single point, 5 runs (8 atoms): from 6 s (50 k-points, light settings) to 48 s (32 k-points, spin-polarised) on 4 vCPUs, summing to 78 s.", "r²SCAN+rVV10 relaxation (8 atoms, 128 k-points, 6 steps): 32 s on 4 vCPUs (Intel Xeon 6975P-C).", "r²SCAN+rVV10 single point with band energies, 3 runs (8 atoms, 100 k-points): from 8 s (bands at 3 k-points) to 48 s (bands at 69 k-points) on 4 vCPUs, summing to 73 s.", "r²SCAN+rVV10+SOC single point with band energies (8 atoms, 50 k-points, bands at 10 k-points): 27 s on 4 vCPUs (AMD EPYC 9R45).", "r²SCAN+rVV10+SOC single point with density of states (8 atoms, 147 k-points, 1,176-point k-mesh for the density of states): 9.0 min on 4 vCPUs (Intel Xeon 6975P-C).", "Together these used 51 vCPU-minutes."]}}